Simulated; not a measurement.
{"formula": "ZnGa2Se4", "space_group": "I-42m", "property": "band gap", "method": {"name": "HSE06, without phonons or spin–orbit coupling, but for the values that name the coupling", "program": "dft", "known_error": "In our tests on 150 semiconductors to which it gave 1 to 4 eV, HSE06 missed the measured gap by 0.3 eV on average, and was up to about 1 eV too narrow in ionic ones."}, "notes": ["The change that spin–orbit coupling makes to the gap is from HSE06 made self-consistent with it.", "In our tests on 16 gaps under 4 eV, HSE06 with the coupling was 0.2 eV narrower than measured on average, and it can be 1 eV narrower in an ionic crystal."], "caution": "The crystal's structure or ground state is in some doubt; see the notes after the results.", "values": {"band_gap_eV": 2.09, "gap_type": "direct", "valence_top_at": "Γ", "conduction_bottom_at": "Γ", "least_direct_gap_eV": 2.09, "band_gap_with_spin_orbit_eV": 1.95, "least_direct_gap_with_spin_orbit_eV": 1.95}, "measured": ["Measured: band gap 2.44 eV (defective stannite, single crystal, 0 K, temperature-dependent optical absorption).", "Measured: band gap 2.32 eV (defective stannite, single crystal, 298 K, optical absorption)."], "structure": {"cell": {"a": 5.463, "c": 11.28}, "sites": [["Zn", "2a", 0, 0, 0], ["Ga", "4d", 0, 0.5, 0.25], ["Se", "8i", 0.2346, 0.2346, 0.3802]], "relaxed_in": "r²SCAN", "starting_structure": "a calculated one from the Alexandria database"}, "ground_state": {"method": "r²SCAN", "program": "dft", "energy_above_hull_meV_per_atom": 8, "band_gap_eV": 1.6, "magnetic_order": "none"}, "notes_on_the_results": {"notes": ["The remaining notes are on the crystal's structure and ground state.", "The crystal lies 8 meV per atom above another structure of this formula, one from the Materials Project in space group I-4."]}, "run_times": {"this_property": ["HSE06 single point with band energies (7 atoms, 75 k-points, bands at 2 k-points): 19 s on 16 vCPUs (AMD EPYC).", "r²SCAN+SOC single point with band energies (7 atoms, 32 k-points, with a search for the band edges over many further k-points): 11 s on 16 vCPUs (AMD EPYC).", "HSE06+SOC single point (7 atoms, 75 k-points): 1.7 min on 16 vCPUs (AMD EPYC).", "Together these used 35 vCPU-minutes."]}}